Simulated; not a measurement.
{"formula": "Ag6Au2Ga", "space_group": "C2/m", "property": "relaxed structure and formation energy", "method": {"name": "r²SCAN", "program": "our DFT code", "known_error": "On alloys and other crystals with few anions or none in our tests, it missed measured formation enthalpies by 0.05 eV per atom and volumes by 1.5% on average. Its competing phases and elements may have used any of our builds. Put on one zero, their energies agreed within 0.13 meV per atom in nine of ten, but about one magnetic run in fifty ended in another state."}, "notes": ["The values with spin–orbit coupling rest on a further run, with no atom moved. All the others leave it out.", "The hull is built from a list of measured and predicted phases of these elements, in the same method. Most of those were relaxed by a learned potential and then loosely by DFT, which in a few left the potential's cell as it was.", "In our tests the cohesive energies of 22 transition metals missed by 0.4 eV per atom on average, and a compound carries its elements' errors in proportion.", "The states at the Fermi level are averaged over about 0.1 eV.", "A label such as Ag1 counts that element's sites, in the structure's order.", "The formation energy is relative to fcc Ag, fcc Au and α-Ga.", "Our list of phases has no other structure of this formula, so none was compared."], "caution": "Some of these results are doubtful; see the notes after them.", "values": {"formation_energy_eV_per_atom": -0.017, "energy_above_hull_meV_per_atom": 61, "cohesive_energy_eV_per_atom": 3.01, "band_gap_eV": 0.0, "states_at_fermi_level_per_eV_per_atom": 0.27, "unenhanced_sommerfeld_coefficient_mJ_per_K2_per_mol_of_atoms": 0.64, "density_g_per_cm3": 11.82, "volume_Å3_per_atom": 17.34, "magnetic_order": "none", "formation_energy_with_spin_orbit_eV_per_atom": -0.018, "band_gap_with_spin_orbit_eV": 0.0, "states_at_fermi_level_with_spin_orbit_per_eV_per_atom": 0.27, "dimensions_of_bonding": 3, "is_polar": false, "nearest_neighbours_Å": {"Au–Ga": 2.65, "Ag–Ag": 2.77, "Ag–Ga": 2.79}, "neighbours": {"Ag1": "2 Ga at 2.79 and 2.90 Å, 8 Ag at 2.85 to 2.99 Å and 2 Au at 3.26 Å", "Ag2": "7 Ag at 2.77 to 2.99 Å and 3 Au (1 at 2.84, 1 at 2.90 and 1 at 2.96 Å)", "Au": "2 Ga at 2.65 Å, 8 Ag at 2.84 to 3.26 Å and 2 Au at 2.99 Å", "Ga": "4 Au at 2.65 Å, 4 Ag (2 at 2.79 and 2 at 2.90 Å) and 2 Ga at 2.99 Å"}, "lowest_mixture_of_other_formulas": [{"formula": "Ag3Au", "space_group": "Pm-3m", "share_of_atoms": 0.533, "formation_energy_eV_per_atom": -0.059, "structure_is_from": "the Materials Project"}, {"formula": "Ag8Au", "space_group": "I4/mmm", "share_of_atoms": 0.3, "formation_energy_eV_per_atom": -0.03, "structure_is_from": "Alexandria"}, {"formula": "AuGa2", "space_group": "Fm-3m", "share_of_atoms": 0.167, "formation_energy_eV_per_atom": -0.225, "structure_is_from": "the Materials Project"}], "energy_above_that_mixture_meV_per_atom": 61}, "structure": {"cell": {"a": 7.403, "b": 14.31, "c": 2.991, "beta": 99.93}, "sites": [["Ag", "4i", 0.3317, 0, 0.1761], ["Ag", "8j", 0.1615, 0.3303, 0.3175], ["Au", "4g", 0, 0.1528, 0], ["Ga", "2c", 0, 0, 0.5]], "relaxed_in": "r²SCAN", "before_relaxation": {"source": "a calculated one from the Alexandria database", "space_group": "C2/m", "cell": {"a": 6.802, "b": 13.104, "c": 3.827, "beta": 104.38}, "sites": [["Ag", "4i", 0.3367, 0, 0.1792], ["Ag", "8j", 0.1628, 0.3376, 0.3216], ["Au", "4g", 0, 0.1479, 0], ["Ga", "2c", 0, 0, 0.5]]}}, "repeats": [{"of": "relaxation and ground state", "report": ["VASP relaxed Ag₆Au₂Ga again in r²SCAN, from our DFT code's structure but with its own starting spins, with VASP's own PAW files and energies of the elements. Our DFT code's values are in brackets.", "It has space group C2/m, with a = 7.450 Å (7.403 Å), b = 14.354 Å (14.310 Å), c = 2.962 Å (2.991 Å), β = 100.01° (99.93°), and no atom shifted by more than 0.006 Å within the cell.", "Formation energy: −0.018 eV per atom (−0.017).", "Volume: 17.33 Å³ per atom (17.34).", "Gap: 0.00 eV (0.00)."], "run_times": {"this_calculation": ["The learned potential PET-OMat, finite-difference Hessian to precondition DFT's relaxation, 2 runs (9 atoms): 10 s each on 4 vCPUs (AMD EPYC)."]}}], "notes_on_the_results": {"notes": ["DFT reaches this structure both by itself and after a learned potential has taken the relaxation's first steps. No distortion of lower symmetry was looked for, except any that an order of spins or orbitals brings, so the crystal may be unstable against one.", "The crystal's relaxation moved far from the starting structure.", "No lower state came from starting with parallel spins."]}, "run_times": {"relaxation_and_ground_state": ["The learned potential PET-MAD, first guess at the structure, which DFT may not use (9 atoms): 15 s on 4 vCPUs (AMD EPYC).", "Our DFT code, r²SCAN single point, 3 runs (9 atoms): from 19 s (240 k-points, light settings) to 21 s (60 k-points, spin-polarised) on 4 vCPUs (Intel Xeon), summing to 60 s.", "Our DFT code, r²SCAN single point, 3 runs (9 atoms): from 14 s (240 k-points, spin-polarised, light settings) to 18 s (648 k-points) on 16 vCPUs (Intel Xeon), summing to 48 s.", "Our DFT code, r²SCAN relaxation, 5 runs (9 atoms): from 4 s (112 k-points, 4 steps) to 38 s (240 k-points, 15 steps) on 16 vCPUs, summing to 1.9 min.", "Our DFT code, r²SCAN single point with band energies (9 atoms, 320 k-points, bands at 438 k-points): 34 s on 16 vCPUs (Intel Xeon).", "Our DFT code, r²SCAN single point with density of states (9 atoms, 120 k-points, 960-point k-mesh for the density of states): 19 s on 16 vCPUs (Intel Xeon).", "Our DFT code, r²SCAN+SOC single point with density of states (9 atoms, 120 k-points, 960-point k-mesh for the density of states): 91 s on 16 vCPUs (Intel Xeon).", "Together these used 87 vCPU-minutes."]}}